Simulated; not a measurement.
{"formula": "Fe2MnGa", "space_group": "I4/mmm", "property": "relaxed structure and formation energy", "method": {"name": "r²SCAN", "program": "dft", "known_error": "On magnetic metals in our tests, it missed measured formation enthalpies by 0.08 eV per atom and volumes by 2% on average. Its competing phases and elements may have used one too. Put on one zero, their energies agreed within 0.13 meV per atom in nine of ten, but about one magnetic run in fifty ended in another state."}, "notes": ["A learned potential took the relaxation's first steps, and DFT finished it. No distortion of lower symmetry was looked for, except any that an order of spins or orbitals brings, so the crystal may be unstable against one.", "The hull is built from a list of measured and predicted phases of these elements, in the same method. Most of those were relaxed by a learned potential and then loosely by DFT, which in a few left the potential's cell as it was.", "In our tests the cohesive energies of 22 transition metals missed by 0.4 eV per atom on average, and a compound carries its elements' errors in proportion.", "The states at the Fermi level are averaged over about 0.1 eV.", "The relaxed crystal is itself among the listed phases, one from the Materials Project.", "r²SCAN puts the magnetic metals Cr, Fe and Co too low in energy beside many of their compounds, so one that has been made can seem unstable, most of all where that element is among its competing phases. In our tests, the formation energies of CoSb, Co₂P, Zr₂Co, HfCo₂, FeGe, FeSi and Cr₃Si lay about 0.1 to 0.2 eV per atom above measured ones, but those of Pt's alloys with Cr or Fe (CrPt₃, FePt, FePt₃ and Fe₃Pt) lay about as far below.", "r²SCAN can give a metal moments that are too large, or that the real one lacks, and can choose the wrong order."], "caution": "Some of these results are doubtful; see the notes after them.", "values": {"formation_energy_eV_per_atom": -0.054, "energy_above_hull_meV_per_atom": 88, "cohesive_energy_eV_per_atom": 3.9, "band_gap_eV": 0.0, "states_at_fermi_level_per_eV_per_atom": 0.84, "unenhanced_sommerfeld_coefficient_mJ_per_K2_per_mol_of_atoms": 1.97, "density_g_per_cm3": 7.69, "volume_Å3_per_atom": 12.75, "magnetic_order": "antiferromagnetic", "kind_of_order_is_decided_in_this_method": false, "net_moment_μB_per_formula_unit": 0.0, "dimensions_of_bonding": 3, "is_polar": false, "nearest_neighbours_Å": {"Fe–Fe": 2.57, "Mn–Ga": 2.57}, "neighbours": {"Fe": "4 Fe at 2.57 Å, 4 Mn at 2.65 Å and 4 Ga at 2.65 Å [cuboctahedron]", "Mn": "4 Ga at 2.57 Å and 8 Fe at 2.65 Å [cuboctahedron]", "Ga": "4 Mn at 2.57 Å and 8 Fe at 2.65 Å [cuboctahedron]"}, "shortest_distances_of_other_pairs_Å": {"Mn–Mn": 3.63, "Ga–Ga": 3.63}, "lowest_mixture_of_other_formulas": [{"formula": "Fe3Ga", "space_group": "Pm-3m", "share_of_atoms": 0.667, "formation_energy_eV_per_atom": -0.126, "structure_is_from": "the Materials Project"}, {"formula": "Mn3Ga", "space_group": "I4/mmm", "share_of_atoms": 0.333, "formation_energy_eV_per_atom": -0.172, "structure_is_from": "the Materials Project"}], "energy_above_that_mixture_meV_per_atom": 88}, "structure": {"cell": {"a": 3.628, "c": 7.751}, "sites": [["Fe", "4d", 0, 0.5, 0.25], ["Mn", "2a", 0, 0, 0], ["Ga", "2b", 0, 0, 0.5]], "relaxed_in": "r²SCAN", "before_relaxation": {"source": "a calculated one from the Materials Project", "space_group": "Fm-3m", "cell": {"a": 5.693}, "sites": [["Fe", "8c", 0.25, 0.25, 0.25], ["Mn", "4a", 0, 0, 0], ["Ga", "4b", 0.5, 0.5, 0.5]]}}, "notes_on_the_results": {"notes": ["The crystal's relaxation began in space group Fm-3m with 4 atoms in the primitive cell, and didn't keep that symmetry.", "The formation energy is relative to ferromagnetic bcc Fe, antiferromagnetic δ-Mn (lower in r²SCAN than its usual form) and α-Ga.", "Learned potentials relaxed some other structures of this formula and put them higher, and DFT didn't calculate them. The nearest is in space group Fm-3m, and is estimated to lie about 145 meV per atom higher.", "The magnetic order is undecided, since a start with parallel spins from this structure ends lower.", "Relaxed from the crystal's structure, a start with parallel spins ends as low or lower, so the magnetic order is in doubt."]}, "run_times": {"relaxation_and_ground_state": ["The learned potential PET-OMat, first guess at the structure, which DFT may not use (4 atoms): 9 s on 4 vCPUs (AMD EPYC).", "r²SCAN single point, 28 runs: from 5 s (4 atoms, 6×6×6 k-mesh, spin-polarised) to 26 s (8 atoms, 968 k-points, spin-polarised) on 4 vCPUs (AMD EPYC), summing to 4.8 min.", "r²SCAN relaxation, 2 runs (4 atoms, 9×9×9 k-mesh, spin-polarised): 9 s (5 steps) and 14 s (7 steps) on 4 vCPUs (AMD EPYC).", "r²SCAN relaxation, 7 runs (spin-polarised): from 9 s (4 atoms, 16×16×16 k-mesh, 4 steps) to 32 s (8 atoms, 800 k-points, 8 steps) on 16 vCPUs (AMD EPYC), summing to 2.1 min.", "r²SCAN single point, 4 runs (8 atoms, 512 k-points, spin-polarised, light settings): 18 s to 3.2 min each on 4 vCPUs (AMD EPYC), summing to 4.6 min.", "r²SCAN single point with band energies (8 atoms, 968 k-points, bands at 205 k-points, spin-polarised): 22 s on 16 vCPUs (AMD EPYC).", "Together these used 79 vCPU-minutes."]}}